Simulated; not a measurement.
{"formula": "C6H6Cl2FeN2S2", "space_group": "C2/c", "property": "band gap and magnetic moments under pressure", "method": {"name": "r²SCAN+rVV10, from cells of slightly less and more volume with the shape and atoms relaxed, at 0 K", "program": "dft", "known_error": "In our tests of r²SCAN on nine mostly stiff crystals without moments, the gap's dE/d ln V was on average 1.0 eV from the measured one and its dE/dP 7 meV per GPa, though a soft crystal's error per GPa can be many times that, and those tests say nothing of a magnet's slopes."}, "notes": ["The remaining notes are on the crystal's structure and ground state.", "Without a U, the gap in r²SCAN+rVV10 of a compound with moments on an open d shell can be several times too narrow.", "r²SCAN+rVV10 can choose the wrong magnetic order, or give one to a crystal that really has none."], "values": {"gap_slope_with_pressure_meV_per_GPa": null, "gap_slope_with_log_volume_eV": null, "least_direct_gap_slope_with_log_volume_eV": null, "log_moment_slope_with_log_volume": null, "hydrostatic_bulk_modulus_GPa": null}, "structure": {"cell": {"a": 17.632, "b": 3.615, "c": 14.731, "beta": 95.48}, "sites": [["Fe", "4e", 0, 0.0394, 0.25], ["C", "8f", 0.0854, 0.1281, 0.0789], ["C", "8f", 0.1652, 0.0657, 0.6942], ["C", "8f", 0.2143, 0.0572, 0.6283], ["N", "8f", 0.092, 0.0394, 0.1659], ["H", "8f", 0.0331, 0.2259, 0.0428], ["H", "8f", 0.1788, 0.1486, 0.7643], ["H", "8f", 0.2257, 0.376, 0.3662], ["S", "8f", 0.1674, 0.0855, 0.0275], ["Cl", "8f", 0.064, 0.4632, 0.8468]], "relaxed_in": "r²SCAN+rVV10", "starting_structure": "a measured one from the Crystallography Open Database"}, "ground_state": {"method": "r²SCAN+rVV10", "program": "dft", "energy_above_hull_meV_per_atom": 281, "band_gap_eV": 1.07, "magnetic_order": "antiferromagnetic"}, "notes_on_the_results": {"notes": ["Under pressure the cell has a strain that costs next to nothing, so no slope is given.", "The remaining notes are on the crystal's structure and ground state.", "Its volume ends 5% smaller than in the measured structure from which it began. The calculation leaves out thermal and zero-point expansion."]}, "run_times": {"this_property": ["r²SCAN+rVV10 relaxation in a fixed cell, 7 runs (76 atoms, 50 k-points, spin-polarised): from 13 min to 16 min (both of those: 12 steps) on 16 vCPUs (AMD EPYC), summing to 1.7 h."]}}